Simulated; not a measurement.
{"formula": "ScCuZn4", "space_group": "Pmma", "property": "relaxed structure and formation energy", "method": {"name": "r²SCAN", "program": "dft", "known_error": "On alloys and other crystals with few anions or none in our tests, it missed measured formation enthalpies by 0.05 eV per atom and volumes by 1.5% on average. Its competing phases and elements may have used any of our builds. Put on one zero, their energies agreed within 0.13 meV per atom in nine of ten, but about one magnetic run in fifty ended in another state."}, "notes": ["The hull is built from a list of measured and predicted phases of these elements, in the same method. Most of those were relaxed by a learned potential and then loosely by DFT, which in a few left the potential's cell as it was.", "In our tests the cohesive energies of 22 transition metals missed by 0.4 eV per atom on average, and a compound carries its elements' errors in proportion.", "The states at the Fermi level are averaged over about 0.1 eV.", "A label such as Zn1 counts that element's sites, in the structure's order.", "The formation energy is relative to hcp Sc (ferromagnetic in r²SCAN, unlike the real metal; the moments lower that metal by about 40 meV per Sc atom), fcc Cu and hcp Zn.", "Our list of phases has no other structure of this formula, so none was compared."], "structure": {"cell": {"a": 6.95, "b": 3.959, "c": 6.656}, "sites": [["Sc", "2e", 0.25, 0, 0.3744], ["Cu", "2e", 0.25, 0, 0.7684], ["Zn", "2a", 0, 0, 0], ["Zn", "2f", 0.25, 0.5, 0.0522], ["Zn", "4j", 0.0544, 0.5, 0.6848]], "relaxed_in": "r²SCAN", "before_relaxation": {"source": "a calculated one from the Alexandria database", "space_group": "Pmma", "cell": {"a": 7.529, "b": 3.78, "c": 6.712}, "sites": [["Sc", "2e", 0.25, 0, 0.3814], ["Cu", "2e", 0.25, 0, 0.7821], ["Zn", "2a", 0, 0, 0], ["Zn", "2f", 0.25, 0.5, 0.0603], ["Zn", "4j", 0.0481, 0.5, 0.685]]}}, "values": {"formation_energy_eV_per_atom": -0.235, "energy_above_hull_meV_per_atom": 47, "cohesive_energy_eV_per_atom": 2.54, "band_gap_eV": 0.0, "states_at_fermi_level_per_eV_per_atom": 0.43, "unenhanced_sommerfeld_coefficient_mJ_per_K2_per_mol_of_atoms": 1.0, "density_g_per_cm3": 6.71, "volume_Å3_per_atom": 15.26, "magnetic_order": "none", "dimensions_of_bonding": 3, "is_polar": false, "nearest_neighbours_Å": {"Cu–Zn": 2.32, "Zn–Zn": 2.57, "Sc–Cu": 2.62}, "neighbours": {"Sc": "1 Cu at 2.62 Å and 12 Zn (6 at 2.92, 2 at 3.04 and 4 at 3.17 Å)", "Cu": "8 Zn (2 at 2.32, 4 at 2.47 and 2 at 2.74 Å) and 1 Sc at 2.62 Å", "Zn1": "2 Cu at 2.32 Å (180° apart), 8 Zn (4 at 2.66 and 4 at 2.91 Å) and 2 Sc at 3.04 Å", "Zn2": "8 Zn (4 at 2.66, 2 at 2.75 and 2 at 2.80 Å), 2 Cu at 2.74 Å and 2 Sc at 2.92 Å [distorted cuboctahedron]", "Zn3": "2 Cu at 2.47 Å, 6 Zn at 2.57 to 2.91 Å and 4 Sc (2 at 2.92 and 2 at 3.17 Å)"}, "shortest_distances_of_other_pairs_Å": {"Sc–Sc": 3.86, "Cu–Cu": 3.96}, "lowest_mixture_of_other_formulas": [{"formula": "ScCu4Zn8", "space_group": "I4/mmm", "share_of_atoms": 0.454, "formation_energy_eV_per_atom": -0.201, "structure_is_from": "Alexandria"}, {"formula": "ScZn3", "space_group": "Pnma", "share_of_atoms": 0.434, "formation_energy_eV_per_atom": -0.359, "structure_is_by_analogy": true}, {"formula": "Sc6Cu7Zn16", "space_group": "Fm-3m", "share_of_atoms": 0.112, "formation_energy_eV_per_atom": -0.318, "structure_is_by_analogy": true}], "energy_above_that_mixture_meV_per_atom": 47}, "notes_on_the_results": {"notes": ["DFT reaches this structure both by itself and after a learned potential has taken the relaxation's first steps. No distortion of lower symmetry was looked for, except any that an order of spins or orbitals brings, so the crystal may be unstable against one.", "No lower state came from starting with parallel or opposed spins."]}, "run_times": {"relaxation_and_ground_state": ["The learned potential PET-MAD, first guess at the structure, which DFT may not use (12 atoms): 12 s on 4 vCPUs (Intel Xeon).", "r²SCAN single point, 11 runs (12 atoms): from 12 s (54 k-points, spin-polarised) to 33 s (168 k-points, spin-polarised, light settings) on 4 vCPUs (AMD EPYC), summing to 3.5 min.", "r²SCAN single point, 4 runs (24 atoms, spin-polarised, light settings): from 15 s (105 k-points) to 17 s (96 k-points) on 16 vCPUs (AMD EPYC), summing to 64 s.", "r²SCAN relaxation (12 atoms, 224 k-points, 6 steps): 16 s on 16 vCPUs (AMD EPYC).", "r²SCAN relaxation, 2 runs (12 atoms): 10 s (90 k-points, 3 steps) and 28 s (72 k-points, 9 steps) on 4 vCPUs (AMD EPYC).", "r²SCAN single point with band energies (12 atoms, 224 k-points, bands at 224 k-points): 11 s on 16 vCPUs (AMD EPYC).", "Together these used 41 vCPU-minutes."]}}